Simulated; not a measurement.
{"formula": "Al2V4O9", "space_group": "C2/c", "property": "band gap and magnetic moments under pressure", "method": {"name": "r²SCAN+U (U = 1 eV on V), from cells of slightly less and more volume with the shape and atoms relaxed, at 0 K", "program": "dft", "known_error": "In our tests of r²SCAN on nine mostly stiff crystals without moments, the gap's dE/d ln V was on average 1.0 eV from the measured one and its dE/dP 7 meV per GPa, though a soft crystal's error per GPa can be many times that, and those tests say nothing of a magnet's slopes."}, "notes": ["The remaining notes are on the crystal's structure and ground state.", "In our tests on oxides, the gap in r²SCAN with a U missed measured ones by 0.5 eV on average, and was about as often too wide as too narrow.", "r²SCAN+U can choose the wrong magnetic order, or give one to a crystal that really has none.", "With a U, an order of the d orbitals can distort a crystal far more than it really does."], "caution": "Some of these results are doubtful; see the notes after them.", "values": {"gap_slope_with_pressure_meV_per_GPa": -6.8, "gap_slope_with_log_volume_eV": 1.58, "least_direct_gap_slope_with_log_volume_eV": 1.62, "log_moment_slope_with_log_volume": 0.22, "hydrostatic_bulk_modulus_GPa": 232}, "structure": {"cell": {"a": 8.612, "b": 4.951, "c": 13.522, "beta": 90.79}, "sites": [["Al", "8f", 0.001, 0.0047, 0.1504], ["V", "8f", 0.1643, 0.5, 0.0169], ["V", "8f", 0.165, 0.4909, 0.8139], ["O", "4e", 0, 0.2917, 0.25], ["O", "8f", 0.0098, 0.3272, 0.914], ["O", "8f", 0.1467, 0.1419, 0.7525], ["O", "8f", 0.1605, 0.1953, 0.4141], ["O", "8f", 0.1735, 0.1471, 0.0859]], "relaxed_in": "r²SCAN+U (U = 1 eV on V)", "starting_structure": "a calculated one from the Alexandria database"}, "ground_state": {"method": "r²SCAN+U", "program": "dft", "energy_above_hull_meV_per_atom": 30, "band_gap_eV": 0.89, "magnetic_order": "antiferromagnetic", "kind_of_order_is_decided_in_this_method": false}, "notes_on_the_results": {"notes": ["With 2% less and more volume (steps of 0.02 in ln V), and the shape and atoms relaxed, in the same magnetic order, the pressure changes by +4.83 and −4.46 GPa, which is a bulk modulus of 232 GPa. Each 1% of volume changes a by 0.36%, b by 0.28% and c by 0.36%, and the angles too.", "The r²SCAN+U gap changes by −32 meV when squeezed and by +31 meV when stretched, so dE/d ln V is 1.58 eV and dE/dP is −6.8 meV per GPa.", "The least direct gap changes by −33 meV when squeezed and by +32 meV when stretched, so its dE/d ln V is 1.62 eV and its dE/dP is −7.0 meV per GPa.", "The integral of the spin density's size, which is 0.54 μB per atom, changes by −0.44% when squeezed and by +0.43% when stretched, so d ln m/d ln V is 0.22.", "Its elastic constants didn't settle whether the structure is mechanically stable, and these results are for it with its symmetry kept.", "The remaining notes are on the crystal's structure and ground state.", "The crystal's relaxation began in space group P-3c1 with 30 atoms in the primitive cell, and didn't keep that symmetry.", "The magnetic order is undecided, since the states that were compared may fill their orbitals differently.", "In rougher runs, whose k-points may differ, another magnetic order has nearly the lowest one's energy, and a gap in r²SCAN+U that is about 0.5 eV wider.", "Against the structure on which the magnetic orders were first compared, the lowest one's relaxation shifts atoms by up to 0.05 Å."]}, "run_times": {"this_property": ["r²SCAN+U relaxation in a fixed cell, 7 runs (60 atoms, 72 k-points, spin-polarised): from 79 s (2 steps) to 3.5 min (7 steps) on 16 vCPUs (AMD EPYC), summing to 19 min.", "r²SCAN+U single point with band energies, 3 runs (60 atoms, 72 k-points, bands at 33 k-points, spin-polarised): 62 to 71 s each on 16 vCPUs (AMD EPYC), summing to 3.4 min.", "Together these used 5.9 vCPU-hours."]}}